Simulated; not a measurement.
{"material": "amorphous Si₀.₉Mg₀.₁O₁.₉ on GaSb", "family": "amorphous insulators on silicon, germanium and other cubic channels", "design": {"channel": "GaSb", "host": "Si", "guest": "Mg", "share": 0.1, "nitrogen": 0}, "what": "one periodic stack of amorphous Si₀.₉Mg₀.₁O₁.₉ and GaSb(001), with two interfaces", "formula": "Ga48Mg6O126Sb40Si54", "method": "A stack is periodic, with two abrupt interfaces on GaSb(001), and has no native oxide, interlayer, hydrogen or fixed charge. Both of the channel's faces end in Ga. The insulator has just enough extra anions to take the electrons of the faces' cut bonds. The insulator was melted and quenched between the faces by the learned potential PET-MAD, with every mass set to 25 u, under restraints that keep the channel whole, its back bonds free of anions, the anions apart and the film unpolarised. Then r²SCAN relaxed it for up to about eight steps at one k-point, with the channel's inner planes held, and lined up the two sides by the potentials at their atoms. The insulator's edges are medians over 6 cells of the glass alone, which PET-MAD quenched and r²SCAN relaxed. They are from PBE0 with 1/ε∞ of exact exchange, in one snapshot of PET-MAD's zero-point and 300 K vibrations. The channel's edges are HSE06's at r²SCAN's lattice, with the valence edge raised as spin–orbit coupling raises r²SCAN's. The code is our DFT code, but for the channel's lattice and spin–orbit shift and the glass's ε∞, which are VASP's.", "check_against_measurements": {"summary": "This method failed its check, against internal photoemission from one group on 12 channels and photoemission from seven groups on silicon. Between channels, a change in the insulator's conduction edge over the channel's valence edge was 0.68 eV off (root mean square), where 0.5 was allowed and predicting no change gives 0.70. A change of insulator was 0.69 eV off for electrons, against 0.64, and 0.87 for holes, against 0.92. Without silica, both were about twice as far off as predicting no change. Against internal photoemission, the conduction edges of insulators other than silica lay 0.5 eV too low on silicon, on average, and 0.5 eV too high on germanium. Barriers for holes were 0.7 eV too high on average, and Al₂O₃'s and HfO₂'s on silicon 0.9 to 2.3 eV too high. Nine of the alloy channels weren't compared, SiGe among them. The channel's gap, which the barrier for electrons subtracts, is unchecked, as are the density, the permittivity and the bonds.", "properties": {}}, "caveats": ["The potential feels no long-range field, and it sets where the ions near the interface end up, and so the interface's dipole. Melting eight pairs again in r²SCAN moved their mean barriers by up to 0.7 eV, and the standard errors leave that out.", "A stack has a gap if r²SCAN gives it over 0.3 eV at its one k-point. The others are averaged in, and the mean is unsound if they are the majority.", "By our own rule, a cell is partly crystallised if its cations' strongest Bragg peak is over half a perfect crystal's. Glassy ones have 0.15 to 0.4 of it, and some lie between.", "The hybrid's gaps of these glasses can miss those of real films by about 2 eV either way. Silica's is 9.9 eV against a measured 8.9 (Afanas'ev and Stesmans, 2000)."], "this_stack": {"electron_barrier_ev": 3.135, "hole_barrier_ev": 5.219, "r2scan_gap_at_one_k_point_ev": 0.926}, "mean_of_all_stacks": {"electron_barrier_ev": 3.523, "hole_barrier_ev": 4.829, "percent_with_a_gap": 90.0}, "partly_crystallised": false, "strongest_bragg_peak_of_the_cations": 0.211, "mean_atom_of_the_channel_faces": {"bonds_to_insulator_anions": 1.938, "bonds_to_insulator_cations": 0.062, "bonds_along_the_face": 0.0, "share_with_under_four_bonds": 0.25}, "largest_force_left_ev_angstrom": 0.107, "quench_ps": 13.8, "structure_from_learned_potential": {"lattice_angstrom": [[12.272, 0.0, 0.0], [0.0, 12.272, 0.0], [0.0, 0.0, 34.856]], "sites_fractional": [["Ga", 0.041, 0.022, 0.4488], ["Ga", 0.1974, 0.2476, 0.4448], ["Ga", 0.9761, 0.507, 0.4357], ["Ga", 0.2677, 0.7745, 0.4529], ["Ga", 0.5528, 0.0273, 0.4441], ["Ga", 0.7635, 0.2186, 0.4335], ["Ga", 0.4975, 0.4861, 0.4444], ["Ga", 0.7398, 0.7725, 0.4425], ["Sb", 0.1143, 0.3842, 0.395], ["Sb", 0.3725, 0.1342, 0.4061], ["Sb", 0.1372, 0.8782, 0.4007], ["Sb", 0.3727, 0.627, 0.4034], ["Sb", 0.6311, 0.3685, 0.3996], ["Sb", 0.8916, 0.1067, 0.3892], ["Sb", 0.6161, 0.8782, 0.3933], ["Sb", 0.8622, 0.643, 0.3956], ["Ga", 0.9976, 0.2503, 0.3504], ["Ga", 0.2582, 0.0061, 0.3558], ["Ga", 0.0056, 0.7573, 0.3539], ["Ga", 0.2545, 0.5073, 0.3542], ["Ga", 0.496, 0.2497, 0.3557], ["Ga", 0.7486, 0.9974, 0.3505], ["Ga", 0.4902, 0.7443, 0.3535], ["Ga", 0.7485, 0.4986, 0.3534], ["Sb", 0.125, 0.125, 0.3081], ["Sb", 0.375, 0.375, 0.3081], ["Sb", 0.125, 0.625, 0.3081], ["Sb", 0.375, 0.875, 0.3081], ["Sb", 0.625, 0.125, 0.3081], ["Sb", 0.875, 0.375, 0.3081], ["Sb", 0.625, 0.625, 0.3081], ["Sb", 0.875, 0.875, 0.3081], ["Ga", 0.0, 0.0, 0.2641], ["Ga", 0.25, 0.25, 0.2641], ["Ga", 0.0, 0.5, 0.2641], ["Ga", 0.25, 0.75, 0.2641], ["Ga", 0.5, 0.0, 0.2641], ["Ga", 0.75, 0.25, 0.2641], ["Ga", 0.5, 0.5, 0.2641], ["Ga", 0.75, 0.75, 0.2641], ["Sb", 0.125, 0.375, 0.22], ["Sb", 0.375, 0.125, 0.22], ["Sb", 0.125, 0.875, 0.22], ["Sb", 0.375, 0.625, 0.22], ["Sb", 0.625, 0.375, 0.22], ["Sb", 0.875, 0.125, 0.22], ["Sb", 0.625, 0.875, 0.22], ["Sb", 0.875, 0.625, 0.22], ["Ga", 0.0, 0.25, 0.176], ["Ga", 0.25, 0.0, 0.176], ["Ga", 0.0, 0.75, 0.176], ["Ga", 0.25, 0.5, 0.176], ["Ga", 0.5, 0.25, 0.176], ["Ga", 0.75, 0.0, 0.176], ["Ga", 0.5, 0.75, 0.176], ["Ga", 0.75, 0.5, 0.176], ["Sb", 0.125, 0.125, 0.132], ["Sb", 0.375, 0.375, 0.132], ["Sb", 0.125, 0.625, 0.132], ["Sb", 0.375, 0.875, 0.132], ["Sb", 0.625, 0.125, 0.132], ["Sb", 0.875, 0.375, 0.132], ["Sb", 0.625, 0.625, 0.132], ["Sb", 0.875, 0.875, 0.132], ["Ga", 0.005, 0.9938, 0.0886], ["Ga", 0.2642, 0.2379, 0.0893], ["Ga", 0.004, 0.4973, 0.091], ["Ga", 0.2639, 0.7395, 0.0882], ["Ga", 0.4951, 0.0057, 0.0871], ["Ga", 0.7495, 0.2479, 0.0895], ["Ga", 0.5052, 0.4944, 0.0894], ["Ga", 0.7535, 0.7504, 0.0878], ["Sb", 0.1387, 0.3738, 0.0501], ["Sb", 0.3494, 0.0994, 0.0415], ["Sb", 0.1315, 0.8631, 0.0443], ["Sb", 0.3827, 0.6116, 0.0439], ["Sb", 0.6268, 0.3713, 0.0452], ["Sb", 0.8731, 0.116, 0.0478], ["Sb", 0.632, 0.8838, 0.0461], ["Sb", 0.8929, 0.6263, 0.0478], ["Ga", 0.9757, 0.2782, 0.0195], ["Ga", 0.1286, 0.9509, 0.9765], ["Ga", 0.0504, 0.7017, 0.9963], ["Ga", 0.2496, 0.4837, 0.9987], ["Ga", 0.4937, 0.2244, 0.0118], ["Ga", 0.7584, 0.9991, 0.9981], ["Ga", 0.5084, 0.755, 0.0067], ["Ga", 0.7975, 0.4718, 0.0107], ["O", 0.4069, 0.3486, 0.8075], ["Si", 0.9581, 0.7251, 0.6818], ["O", 0.6848, 0.3124, 0.9613], ["O", 0.336, 0.3395, 0.8848], ["O", 0.464, 0.3441, 0.6089], ["O", 0.4246, 0.8558, 0.9817], ["O", 0.7601, 0.9797, 0.5278], ["Mg", 0.9082, 0.5929, 0.8459], ["O", 0.6376, 0.2148, 0.6254], ["O", 0.9126, 0.2768, 0.7888], ["Si", 0.7861, 0.0011, 0.483], ["O", 0.7316, 0.0217, 0.6002], ["Si", 0.5338, 0.7822, 0.8807], ["Si", 0.8832, 0.0749, 0.6936], ["O", 0.5771, 0.6784, 0.9685], ["Si", 0.5465, 0.2991, 0.6412], ["Si", 0.9371, 0.7376, 0.5698], ["O", 0.1257, 0.3456, 0.91], ["Si", 0.258, 0.4058, 0.7383], ["Si", 0.8748, 0.5314, 0.5222], ["O", 0.391, 0.9007, 0.6284], ["O", 0.9581, 0.741, 0.7289], ["Si", 0.4659, 0.4174, 0.7727], ["Si", 0.4402, 0.2441, 0.7186], ["O", 0.752, 0.888, 0.7755], ["Si", 0.4278, 0.84, 0.7991], ["O", 0.6088, 0.6425, 0.5507], ["O", 0.8808, 0.6523, 0.541], ["O", 0.0481, 0.8356, 0.9575], ["O", 0.7518, 0.2881, 0.8387], ["O", 0.018, 0.6099, 0.6748], ["Mg", 0.3315, 0.6386, 0.6362], ["O", 0.5887, 0.8134, 0.6005], ["O", 0.4776, 0.2364, 0.6748], ["O", 0.5268, 0.176, 0.9644], ["O", 0.8633, 0.8958, 0.9889], ["Si", 0.0864, 0.9377, 0.6859], ["O", 0.1142, 0.5413, 0.5511], ["O", 0.0534, 0.1844, 0.6014], ["O", 0.3305, 0.7566, 0.681], ["Si", 0.2225, 0.9496, 0.8404], ["O", 0.1901, 0.1217, 0.5506], ["O", 0.007, 0.5506, 0.7612], ["O", 0.641, 0.5899, 0.6965], ["Si", 0.262, 0.6529, 0.9396], ["Si", 0.2526, 0.3223, 0.9214], ["O", 0.5197, 0.6559, 0.8949], ["Si", 0.3563, 0.3592, 0.5828], ["O", 0.0052, 0.041, 0.6788], ["O", 0.0419, 0.6693, 0.8451], ["Si", 0.4214, 0.9281, 0.5077], ["Si", 0.7477, 0.1418, 0.62], ["O", 0.1625, 0.751, 0.4886], ["O", 0.0565, 0.1847, 0.4604], ["Si", 0.6468, 0.1898, 0.9458], ["O", 0.4399, 0.5674, 0.6745], ["O", 0.7587, 0.5148, 0.9603], ["Si", 0.9468, 0.1957, 0.4877], ["Si", 0.2452, 0.5583, 0.5496], ["Si", 0.8147, 0.9606, 0.5697], ["O", 0.1742, 0.4751, 0.7105], ["Si", 0.665, 0.312, 0.8721], ["Mg", 0.7222, 0.4749, 0.7694], ["Si", 0.0531, 0.4138, 0.8786], ["O", 0.1767, 0.6165, 0.9745], ["Mg", 0.45, 0.622, 0.8132], ["O", 0.9013, 0.3771, 0.9945], ["O", 0.9701, 0.6762, 0.6096], ["O", 0.6922, 0.7073, 0.485], ["Si", 0.2287, 0.0727, 0.9188], ["Si", 0.4889, 0.9998, 0.7334], ["O", 0.6182, 0.9921, 0.7236], ["O", 0.9193, 0.6919, 0.9628], ["O", 0.7189, 0.4122, 0.8966], ["Si", 0.1603, 0.2251, 0.5771], ["O", 0.3383, 0.9031, 0.8247], ["O", 0.0396, 0.4693, 0.6157], ["Si", 0.1387, 0.7382, 0.8301], ["O", 0.8279, 0.7061, 0.6727], ["O", 0.1046, 0.9327, 0.732], ["O", 0.9616, 0.2084, 0.5331], ["O", 0.3341, 0.0289, 0.5072], ["Si", 0.9137, 0.8243, 0.9548], ["Si", 0.7208, 0.9115, 0.7308], ["O", 0.2271, 0.5927, 0.901], ["O", 0.5538, 0.4798, 0.9396], ["O", 0.4504, 0.8593, 0.9042], ["O", 0.8351, 0.4726, 0.815], ["O", 0.2278, 0.3047, 0.4906], ["O", 0.6996, 0.0874, 0.4611], ["Si", 0.8803, 0.2904, 0.7434], ["O", 0.1605, 0.3892, 0.7702], ["O", 0.9216, 0.4437, 0.5533], ["O", 0.3871, 0.3353, 0.5388], ["O", 0.2548, 0.6896, 0.5521], ["O", 0.8268, 0.9629, 0.7103], ["O", 0.0474, 0.7824, 0.5513], ["O", 0.8358, 0.2096, 0.5945], ["O", 0.4076, 0.3791, 0.4623], ["O", 0.5349, 0.9751, 0.4918], ["Si", 0.4174, 0.3826, 0.8525], ["Si", 0.8546, 0.8447, 0.8001], ["O", 0.382, 0.606, 0.9505], ["Si", 0.6487, 0.6028, 0.5077], ["Si", 0.4571, 0.8423, 0.5941], ["O", 0.2686, 0.2697, 0.5995], ["O", 0.6833, 0.7897, 0.717], ["Si", 0.9182, 0.6467, 0.7572], ["O", 0.5953, 0.4094, 0.6607], ["Si", 0.3698, 0.8709, 0.9409], ["Si", 0.7852, 0.7949, 0.8822], ["O", 0.3754, 0.5138, 0.8502], ["O", 0.1828, 0.6325, 0.6274], ["O", 0.9523, 0.5176, 0.4851], ["Si", 0.0445, 0.4426, 0.5699], ["Si", 0.2437, 0.5525, 0.8574], ["O", 0.515, 0.3327, 0.7423], ["O", 0.2497, 0.6578, 0.8295], ["O", 0.8522, 0.8552, 0.9161], ["Si", 0.3309, 0.3819, 0.4993], ["O", 0.8095, 0.6664, 0.8833], ["O", 0.547, 0.5452, 0.4882], ["Si", 0.677, 0.4298, 0.94], ["O", 0.4074, 0.7313, 0.7731], ["O", 0.433, 0.7052, 0.5966], ["O", 0.9063, 0.0655, 0.4817], ["O", 0.8795, 0.7101, 0.7962], ["O", 0.6558, 0.8224, 0.8871], ["O", 0.1133, 0.0539, 0.9406], ["O", 0.855, 0.2753, 0.4711], ["O", 0.4084, 0.9456, 0.7024], ["O", 0.6463, 0.2055, 0.8991], ["O", 0.9812, 0.3636, 0.7246], ["O", 0.9764, 0.5084, 0.895], ["O", 0.1628, 0.8431, 0.8584], ["O", 0.813, 0.8931, 0.4597], ["Si", 0.1693, 0.78, 0.5337], ["Si", 0.569, 0.6826, 0.5913], ["Si", 0.7372, 0.6754, 0.7042], ["O", 0.3118, 0.4885, 0.5845], ["O", 0.4837, 0.9348, 0.7744], ["O", 0.1151, 0.3373, 0.5582], ["O", 0.6035, 0.5963, 0.6236], ["Si", 0.5641, 0.5373, 0.6628], ["O", 0.2334, 0.0427, 0.8733], ["Mg", 0.8712, 0.5799, 0.9265], ["O", 0.0214, 0.8332, 0.6682], ["Si", 0.0615, 0.5947, 0.6301], ["O", 0.2151, 0.8993, 0.5471], ["O", 0.8906, 0.1677, 0.7262], ["Si", 0.9455, 0.158, 0.5758], ["O", 0.5014, 0.7753, 0.8343], ["O", 0.2859, 0.3935, 0.9586], ["O", 0.8026, 0.1217, 0.6614], ["O", 0.2682, 0.1935, 0.9292], ["O", 0.3164, 0.2953, 0.7233], ["O", 0.7976, 0.6057, 0.7406], ["O", 0.7678, 0.3525, 0.7408], ["Si", 0.5114, 0.6052, 0.9386], ["O", 0.5439, 0.3596, 0.8615], ["O", 0.1538, 0.9936, 0.8037], ["O", 0.9293, 0.0275, 0.5728], ["O", 0.1526, 0.4614, 0.8503], ["O", 0.2926, 0.5071, 0.51], ["O", 0.9599, 0.915, 0.7892], ["O", 0.1218, 0.9985, 0.4913], ["Si", 0.211, 0.0152, 0.5239], ["O", 0.3095, 0.988, 0.9416], ["O", 0.2102, 0.9408, 0.6688], ["O", 0.5517, 0.5085, 0.7871], ["O", 0.4403, 0.8939, 0.5529], ["Si", 0.0862, 0.9087, 0.7763], ["Mg", 0.3879, 0.6594, 0.72], ["Si", 0.0693, 0.4473, 0.7405], ["O", 0.8239, 0.8574, 0.8442], ["O", 0.7249, 0.0926, 0.9594], ["Si", 0.3316, 0.8845, 0.6703], ["O", 0.38, 0.8292, 0.4811], ["O", 0.132, 0.7871, 0.7866], ["O", 0.2689, 0.7833, 0.9362], ["O", 0.3608, 0.487, 0.7529], ["O", 0.7466, 0.513, 0.5137], ["Si", 0.8682, 0.3457, 0.8247], ["O", 0.8478, 0.8348, 0.5783], ["O", 0.4524, 0.1262, 0.7389], ["O", 0.9686, 0.3355, 0.8555]]}, "structure_after_r2scan": {"lattice_angstrom": [[12.272, 0.0, 0.0], [0.0, 12.272, 0.0], [0.0, 0.0, 34.856]], "sites_fractional": [["Ga", 0.0323, 0.0242, 0.4429], ["Ga", 0.1932, 0.2433, 0.4427], ["Ga", 0.9777, 0.5077, 0.4318], ["Ga", 0.2624, 0.7719, 0.4478], ["Ga", 0.5464, 0.0275, 0.4411], ["Ga", 0.7575, 0.2187, 0.4312], ["Ga", 0.4927, 0.4833, 0.4418], ["Ga", 0.7367, 0.7713, 0.439], ["Sb", 0.1155, 0.3835, 0.3934], ["Sb", 0.3699, 0.1335, 0.4054], ["Sb", 0.1349, 0.879, 0.398], ["Sb", 0.3719, 0.6254, 0.4019], ["Sb", 0.6292, 0.3685, 0.3985], ["Sb", 0.8875, 0.1082, 0.3871], ["Sb", 0.6119, 0.8781, 0.3914], ["Sb", 0.8624, 0.6445, 0.3939], ["Ga", 0.9988, 0.2514, 0.3494], ["Ga", 0.2588, 0.0056, 0.3545], ["Ga", 0.0062, 0.7575, 0.3526], ["Ga", 0.2547, 0.5069, 0.353], ["Ga", 0.4947, 0.249, 0.3549], ["Ga", 0.7455, 0.9938, 0.3493], ["Ga", 0.4887, 0.7425, 0.3523], ["Ga", 0.7487, 0.4984, 0.3527], ["Sb", 0.125, 0.125, 0.3081], ["Sb", 0.375, 0.375, 0.3081], ["Sb", 0.125, 0.625, 0.3081], ["Sb", 0.375, 0.875, 0.3081], ["Sb", 0.625, 0.125, 0.3081], ["Sb", 0.875, 0.375, 0.3081], ["Sb", 0.625, 0.625, 0.3081], ["Sb", 0.875, 0.875, 0.3081], ["Ga", 0.0, 0.0, 0.2641], ["Ga", 0.25, 0.25, 0.2641], ["Ga", 0.0, 0.5, 0.2641], ["Ga", 0.25, 0.75, 0.2641], ["Ga", 0.5, 0.0, 0.2641], ["Ga", 0.75, 0.25, 0.2641], ["Ga", 0.5, 0.5, 0.2641], ["Ga", 0.75, 0.75, 0.2641], ["Sb", 0.125, 0.375, 0.22], ["Sb", 0.375, 0.125, 0.22], ["Sb", 0.125, 0.875, 0.22], ["Sb", 0.375, 0.625, 0.22], ["Sb", 0.625, 0.375, 0.22], ["Sb", 0.875, 0.125, 0.22], ["Sb", 0.625, 0.875, 0.22], ["Sb", 0.875, 0.625, 0.22], ["Ga", 0.0, 0.25, 0.176], ["Ga", 0.25, 0.0, 0.176], ["Ga", 0.0, 0.75, 0.176], ["Ga", 0.25, 0.5, 0.176], ["Ga", 0.5, 0.25, 0.176], ["Ga", 0.75, 0.0, 0.176], ["Ga", 0.5, 0.75, 0.176], ["Ga", 0.75, 0.5, 0.176], ["Sb", 0.125, 0.125, 0.132], ["Sb", 0.375, 0.375, 0.132], ["Sb", 0.125, 0.625, 0.132], ["Sb", 0.375, 0.875, 0.132], ["Sb", 0.625, 0.125, 0.132], ["Sb", 0.875, 0.375, 0.132], ["Sb", 0.625, 0.625, 0.132], ["Sb", 0.875, 0.875, 0.132], ["Ga", 0.004, 0.9947, 0.0873], ["Ga", 0.2638, 0.2371, 0.0888], ["Ga", 0.0057, 0.4959, 0.0903], ["Ga", 0.2617, 0.741, 0.0864], ["Ga", 0.4966, 0.0031, 0.0866], ["Ga", 0.7484, 0.2489, 0.0894], ["Ga", 0.5024, 0.4966, 0.0881], ["Ga", 0.7535, 0.7516, 0.087], ["Sb", 0.1386, 0.373, 0.0475], ["Sb", 0.3442, 0.0921, 0.0411], ["Sb", 0.1244, 0.8592, 0.0411], ["Sb", 0.3814, 0.614, 0.0402], ["Sb", 0.6209, 0.3661, 0.0438], ["Sb", 0.8723, 0.1197, 0.0461], ["Sb", 0.6333, 0.8836, 0.043], ["Sb", 0.8854, 0.6167, 0.0462], ["Ga", 0.9721, 0.2828, 0.0162], ["Ga", 0.1263, 0.9271, 0.9704], ["Ga", 0.0317, 0.6975, 0.9946], ["Ga", 0.2441, 0.4867, 0.9952], ["Ga", 0.4882, 0.2164, 0.0104], ["Ga", 0.7587, 0.0057, 0.9959], ["Ga", 0.5081, 0.7578, 0.0023], ["Ga", 0.7876, 0.4643, 0.0081], ["O", 0.3894, 0.3457, 0.8045], ["Si", 0.946, 0.7211, 0.6774], ["O", 0.6722, 0.3116, 0.9581], ["O", 0.3184, 0.3347, 0.881], ["O", 0.4551, 0.3419, 0.6061], ["O", 0.4306, 0.863, 0.9763], ["O", 0.7542, 0.9803, 0.5241], ["Mg", 0.8954, 0.5935, 0.843], ["O", 0.6274, 0.2101, 0.6217], ["O", 0.8963, 0.2762, 0.7857], ["Si", 0.7811, 0.0004, 0.4794], ["O", 0.7234, 0.018, 0.5965], ["Si", 0.5223, 0.773, 0.8746], ["Si", 0.8726, 0.0723, 0.6903], ["O", 0.5696, 0.6845, 0.9612], ["Si", 0.5365, 0.2941, 0.6383], ["Si", 0.9286, 0.7344, 0.5643], ["O", 0.1092, 0.3481, 0.9073], ["Si", 0.2427, 0.3969, 0.734], ["Si", 0.8687, 0.528, 0.517], ["O", 0.376, 0.8898, 0.6221], ["O", 0.9454, 0.7364, 0.7244], ["Si", 0.4502, 0.4092, 0.7691], ["Si", 0.4249, 0.2351, 0.7147], ["O", 0.7395, 0.8882, 0.7721], ["Si", 0.4149, 0.8308, 0.7929], ["O", 0.6098, 0.6393, 0.5472], ["O", 0.873, 0.6503, 0.5348], ["O", 0.0357, 0.8199, 0.9516], ["O", 0.7367, 0.2921, 0.8359], ["O", 0.0081, 0.6078, 0.6697], ["Mg", 0.3213, 0.6288, 0.6305], ["O", 0.5781, 0.8053, 0.5975], ["O", 0.4655, 0.2305, 0.671], ["O", 0.5181, 0.1712, 0.9622], ["O", 0.8658, 0.9057, 0.9847], ["Si", 0.0744, 0.9335, 0.6811], ["O", 0.1051, 0.5381, 0.5467], ["O", 0.046, 0.1828, 0.5978], ["O", 0.3177, 0.7481, 0.6754], ["Si", 0.2144, 0.9492, 0.8347], ["O", 0.1792, 0.1184, 0.546], ["O", 0.9952, 0.5479, 0.7569], ["O", 0.6279, 0.5893, 0.692], ["Si", 0.2499, 0.6627, 0.9374], ["Si", 0.2358, 0.321, 0.9183], ["O", 0.5133, 0.6465, 0.8888], ["Si", 0.3495, 0.3567, 0.5789], ["O", 0.9941, 0.0381, 0.6747], ["O", 0.0281, 0.6713, 0.84], ["Si", 0.4166, 0.9258, 0.5035], ["Si", 0.7385, 0.1382, 0.6164], ["O", 0.1553, 0.7479, 0.4832], ["O", 0.0489, 0.188, 0.4569], ["Si", 0.637, 0.1883, 0.9432], ["O", 0.4281, 0.5591, 0.6696], ["O", 0.7448, 0.5128, 0.9581], ["Si", 0.9404, 0.1949, 0.4845], ["Si", 0.236, 0.5551, 0.5452], ["Si", 0.8073, 0.9582, 0.566], ["O", 0.1591, 0.4664, 0.7061], ["Si", 0.6495, 0.3128, 0.8697], ["Mg", 0.7079, 0.472, 0.7662], ["Si", 0.0384, 0.417, 0.8762], ["O", 0.1665, 0.6186, 0.9712], ["Mg", 0.436, 0.6149, 0.8085], ["O", 0.8969, 0.3785, 0.9897], ["O", 0.9601, 0.6719, 0.6039], ["O", 0.6789, 0.7038, 0.4794], ["Si", 0.2275, 0.067, 0.9129], ["Si", 0.477, 0.9908, 0.7272], ["O", 0.607, 0.988, 0.7177], ["O", 0.8945, 0.692, 0.9613], ["O", 0.7003, 0.4148, 0.8939], ["Si", 0.1517, 0.2222, 0.5725], ["O", 0.3272, 0.9002, 0.8168], ["O", 0.0308, 0.4659, 0.6114], ["Si", 0.1272, 0.7377, 0.8256], ["O", 0.8163, 0.7, 0.6679], ["O", 0.0942, 0.928, 0.7271], ["O", 0.9543, 0.205, 0.53], ["O", 0.3322, 0.0289, 0.5051], ["Si", 0.9004, 0.8226, 0.9517], ["Si", 0.71, 0.9093, 0.727], ["O", 0.2163, 0.6105, 0.8969], ["O", 0.5381, 0.4798, 0.9379], ["O", 0.4359, 0.8451, 0.8979], ["O", 0.8224, 0.4737, 0.8107], ["O", 0.2259, 0.2968, 0.4888], ["O", 0.6946, 0.0859, 0.4573], ["Si", 0.865, 0.2878, 0.7402], ["O", 0.1456, 0.3826, 0.7662], ["O", 0.9125, 0.4417, 0.5492], ["O", 0.3858, 0.336, 0.5353], ["O", 0.2457, 0.6867, 0.5469], ["O", 0.8163, 0.9599, 0.7066], ["O", 0.0384, 0.7796, 0.5455], ["O", 0.8266, 0.206, 0.5909], ["O", 0.3995, 0.3769, 0.458], ["O", 0.5312, 0.9721, 0.4884], ["Si", 0.4007, 0.38, 0.8496], ["Si", 0.8431, 0.8441, 0.7963], ["O", 0.3712, 0.6144, 0.9455], ["Si", 0.6423, 0.5994, 0.5036], ["Si", 0.447, 0.8318, 0.589], ["O", 0.2614, 0.266, 0.5942], ["O", 0.6757, 0.7867, 0.7133], ["Si", 0.9055, 0.6436, 0.7533], ["O", 0.5863, 0.4031, 0.6583], ["Si", 0.3694, 0.8754, 0.9368], ["Si", 0.7726, 0.7948, 0.8784], ["O", 0.3602, 0.5116, 0.8473], ["O", 0.1721, 0.6305, 0.6217], ["O", 0.95, 0.5119, 0.4812], ["Si", 0.0354, 0.4397, 0.5657], ["Si", 0.2307, 0.5566, 0.8552], ["O", 0.4986, 0.3213, 0.7396], ["O", 0.2365, 0.6555, 0.8243], ["O", 0.8326, 0.854, 0.9138], ["Si", 0.3262, 0.3786, 0.4959], ["O", 0.7959, 0.6662, 0.8792], ["O", 0.5374, 0.5402, 0.4865], ["Si", 0.6615, 0.4297, 0.9381], ["O", 0.393, 0.7213, 0.7672], ["O", 0.425, 0.6942, 0.5906], ["O", 0.9012, 0.0647, 0.4781], ["O", 0.8652, 0.7094, 0.7915], ["O", 0.6422, 0.8207, 0.879], ["O", 0.1167, 0.0252, 0.9328], ["O", 0.8478, 0.2748, 0.4687], ["O", 0.3988, 0.938, 0.6952], ["O", 0.6335, 0.2054, 0.8963], ["O", 0.9653, 0.3607, 0.7209], ["O", 0.9607, 0.5118, 0.8917], ["O", 0.1551, 0.8429, 0.853], ["O", 0.8093, 0.8919, 0.4567], ["Si", 0.1606, 0.777, 0.5282], ["Si", 0.562, 0.6745, 0.5872], ["Si", 0.7264, 0.6715, 0.7001], ["O", 0.3024, 0.4853, 0.5804], ["O", 0.4743, 0.9207, 0.7669], ["O", 0.1061, 0.3346, 0.5539], ["O", 0.593, 0.5856, 0.6191], ["Si", 0.5533, 0.5308, 0.659], ["O", 0.2308, 0.0436, 0.8666], ["Mg", 0.8537, 0.5811, 0.9241], ["O", 0.0073, 0.8301, 0.6635], ["Si", 0.0512, 0.5921, 0.6251], ["O", 0.2055, 0.8971, 0.5408], ["O", 0.8781, 0.1651, 0.7229], ["Si", 0.9375, 0.1553, 0.5726], ["O", 0.4872, 0.7664, 0.8283], ["O", 0.2731, 0.3956, 0.9539], ["O", 0.7936, 0.1193, 0.6577], ["O", 0.2445, 0.1917, 0.9255], ["O", 0.3007, 0.2863, 0.7187], ["O", 0.7859, 0.6011, 0.7362], ["O", 0.7524, 0.3498, 0.737], ["Si", 0.5005, 0.6066, 0.9341], ["O", 0.5277, 0.3568, 0.8578], ["O", 0.1427, 0.9922, 0.7984], ["O", 0.922, 0.0246, 0.5698], ["O", 0.1389, 0.4659, 0.8487], ["O", 0.2836, 0.5028, 0.506], ["O", 0.9479, 0.9129, 0.7836], ["O", 0.126, 0.0031, 0.4829], ["Si", 0.2061, 0.0144, 0.5186], ["O", 0.3265, 0.998, 0.9321], ["O", 0.1977, 0.9336, 0.6634], ["O", 0.5364, 0.5015, 0.7822], ["O", 0.4342, 0.8825, 0.5477], ["Si", 0.0749, 0.9065, 0.7716], ["Mg", 0.3733, 0.651, 0.7147], ["Si", 0.0552, 0.4424, 0.7368], ["O", 0.8183, 0.8569, 0.8408], ["O", 0.7193, 0.0937, 0.9559], ["Si", 0.3187, 0.8757, 0.6645], ["O", 0.3735, 0.8325, 0.4749], ["O", 0.12, 0.785, 0.7818], ["O", 0.2578, 0.7959, 0.9378], ["O", 0.3465, 0.4772, 0.7478], ["O", 0.7416, 0.5102, 0.5067], ["Si", 0.8538, 0.347, 0.8216], ["O", 0.8398, 0.8317, 0.5732], ["O", 0.4357, 0.1154, 0.7336], ["O", 0.9555, 0.3397, 0.8517]]}, "definitions": "The barrier for holes is the channel's valence edge less the insulator's, and that for electrons is the insulator's conduction edge less the channel's. By our own rule, the glass's valence edge passes over one filled level for every 20 anions, which in oxides usually puts it 0.2 to 0.7 eV under the highest, and with nitrogen can put it further. Its conduction edge passes over up to as many empty levels that are spread over fewer than ten atoms.", "run_times": ["r²SCAN and HSE06 on the channel's crystal in our DFT code (8 atoms): 64 s on 16 vCPUs (AMD EPYC).", "melt, quench and vibrations of the glass with PET-MAD, 6 runs (116 atoms): 1,085 to 1,237 s each on 4 vCPUs (Intel Xeon).", "r²SCAN relaxation of the glass in our DFT code, 6 runs (116 atoms): 180 to 485 s each on 16 vCPUs (AMD EPYC, Intel Xeon).", "levels of the glass in our DFT code, once with HSE06 and twice with dielectric-dependent PBE0, 6 runs (116 atoms): 208 to 313 s each on 16 vCPUs (AMD EPYC).", "melt and quench of the insulator on the channel with PET-MAD, 10 runs (274 atoms): 1,250 to 1,542 s each on 16 vCPUs (AMD EPYC).", "r²SCAN relaxation of the stack in our DFT code, 10 runs (274 atoms): 437 to 1,394 s each on 16 vCPUs (Intel Xeon)."]}